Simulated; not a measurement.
{"formula": "KH2PO3S", "space_group": "Cm", "property": "infrared spectrum", "method": {"name": "r²SCAN, from the harmonic vibrations at Γ and the Born charges", "program": "dft", "known_error": "In our tests of r²SCAN on 200 measured infrared and Raman lines of 41 crystals, half of the frequencies were within 1.6% and nine in ten within 7%, soft ones worst, but no intensity was compared with a measurement."}, "notes": ["By symmetry, the optical modes are 12A′ + 9A″, seen in both Raman and infrared spectra.", "Only a few kinds of bond are examined in naming a mode's motion, so it may also stretch others.", "The lines are at their harmonic, transverse frequencies. Stability away from Γ wasn't calculated. Intensities are areas, averaged over directions and for a mole of the formula as it's written. A relative one has the largest as 100. Brackets give the direction of the field that is absorbed. Only the main shares of the kinetic energy are given.", "The remaining notes are on the crystal's structure and ground state.", "The gap in r²SCAN is typically 20 to 30% too narrow, by our tests."], "caution": "Some of these results are doubtful; see the notes after them.", "structure": {"cell": {"a": 6.51, "b": 6.311, "c": 5.925, "beta": 109.51}, "sites": [["K", "2a", 0, 0, 0], ["H", "4b", 0.1734, 0.1906, 0.5808], ["P", "2a", 0.5003, 0, 0.5001], ["O", "2a", 0.2612, 0, 0.4854], ["O", "4b", 0.1133, 0.305, 0.6627], ["S", "2a", 0.5461, 0, 0.1871]], "relaxed_in": "r²SCAN", "starting_structure": "a measured one from the Crystallography Open Database"}, "values": {"infrared_active_lines": 21, "strongest_line_cm-1": 2582, "its_intensity_km_per_mol": 4732, "total_intensity_km_per_mol": 11723, "highest_polar_longitudinal_frequency_cm-1": 2826, "lines": [{"frequency_cm-1": 88, "symmetry": "A′ (⊥ b)", "relative_intensity": 0, "raman_active": true, "kinetic_energy": "K 71%"}, {"frequency_cm-1": 102, "symmetry": "A″ (∥ b)", "relative_intensity": 0, "raman_active": true, "kinetic_energy": "K 63%, O 24%"}, {"frequency_cm-1": 138, "symmetry": "A′ (⊥ b)", "relative_intensity": 1, "raman_active": true, "kinetic_energy": "S 67%, K 20%", "motion": "turns H₂PO₃S groups"}, {"frequency_cm-1": 147, "symmetry": "A″ (∥ b)", "relative_intensity": 0, "raman_active": true, "kinetic_energy": "S 65%, O 22%", "motion": "turns H₂PO₃S groups"}, {"frequency_cm-1": 151, "symmetry": "A′ (⊥ b)", "relative_intensity": 1, "raman_active": true, "kinetic_energy": "K 58%, O 28%"}, {"frequency_cm-1": 166, "symmetry": "A″ (∥ b)", "relative_intensity": 0, "raman_active": true, "kinetic_energy": "O 100%", "motion": "turns H₂PO₃S groups"}, {"frequency_cm-1": 350, "symmetry": "A′ (⊥ b)", "relative_intensity": 2, "raman_active": true, "kinetic_energy": "O 95%", "motion": "bends H₂PO₃S groups"}, {"frequency_cm-1": 353, "symmetry": "A″ (∥ b)", "relative_intensity": 0, "raman_active": true, "kinetic_energy": "O 76%", "motion": "bends H₂PO₃S groups"}, {"frequency_cm-1": 418, "symmetry": "A′ (⊥ b)", "relative_intensity": 0, "raman_active": true, "kinetic_energy": "O 67%, P 24%", "motion": "bends H₂PO₃S groups"}, {"frequency_cm-1": 448, "symmetry": "A′ (⊥ b)", "relative_intensity": 0, "raman_active": true, "kinetic_energy": "O 52%, S 39%", "motion": "bends H₂PO₃S groups"}, {"frequency_cm-1": 461, "symmetry": "A″ (∥ b)", "relative_intensity": 9, "raman_active": true, "kinetic_energy": "O 71%, P 24%", "motion": "bends H₂PO₃S groups"}, {"frequency_cm-1": 640, "symmetry": "A′ (⊥ b)", "relative_intensity": 4, "raman_active": true, "kinetic_energy": "P 47%, S 28%, O 22%", "motion": "stretches P–S"}, {"frequency_cm-1": 903, "symmetry": "A″ (∥ b)", "relative_intensity": 0, "raman_active": true, "kinetic_energy": "H 56%, O 31%"}, {"frequency_cm-1": 908, "symmetry": "A′ (⊥ b)", "relative_intensity": 8, "raman_active": true, "kinetic_energy": "O 70%, P 27%", "motion": "stretches P–O symmetrically"}, {"frequency_cm-1": 942, "symmetry": "A″ (∥ b)", "relative_intensity": 10, "raman_active": true, "kinetic_energy": "H 42%, O 36%, P 22%", "motion": "stretches P–O antisymmetrically"}, {"frequency_cm-1": 953, "symmetry": "A′ (⊥ b)", "relative_intensity": 11, "raman_active": true, "kinetic_energy": "H 36%, O 35%, P 29%", "motion": "stretches P–O"}, {"frequency_cm-1": 1013, "symmetry": "A′ (⊥ b)", "relative_intensity": 18, "raman_active": true, "kinetic_energy": "H 64%, O 29%", "motion": "bends H₂PO₃S groups"}, {"frequency_cm-1": 1202, "symmetry": "A″ (∥ b)", "relative_intensity": 6, "raman_active": true, "kinetic_energy": "H 94%", "motion": "bends H₂PO₃S groups"}, {"frequency_cm-1": 1276, "symmetry": "A′ (⊥ b)", "relative_intensity": 5, "raman_active": true, "kinetic_energy": "H 91%", "motion": "bends H₂PO₃S groups"}, {"frequency_cm-1": 2582, "symmetry": "A″ (∥ b)", "relative_intensity": 100, "raman_active": true, "kinetic_energy": "H 93%", "motion": "stretches O–H"}, {"frequency_cm-1": 2729, "symmetry": "A′ (⊥ b)", "relative_intensity": 68, "raman_active": true, "kinetic_energy": "H 92%", "motion": "stretches O–H"}]}, "ground_state": {"method": "r²SCAN", "program": "dft", "energy_above_hull_meV_per_atom": 0, "magnetic_order": "none"}, "notes_on_the_results": {"notes": ["The Born charges, as means over directions and each element's atoms, are 1.21 for K, 0.89 for H, 3.12 for P, −1.67 for O and −1.10 for S. A line's dipole needn't follow from the mean Born charges, since their principal values run from 0.29 to 2.07 for H, from −2.73 to −0.83 for O and from −1.63 to −0.84 for S.", "A proton lies in a short hydrogen bond, which harmonic vibrations describe poorly."]}, "run_times": {"this_property": ["r²SCAN DFPT Γ-point phonons, permittivity and Born charges with their ground state (8 atoms, 100 k-points, further k-points of its own for the field's response): 14 s on 16 vCPUs (AMD EPYC)."]}}